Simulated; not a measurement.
{"formula": "NaGeNbO5", "space_group": "P2_1/c", "property": "band gap", "method": {"name": "HSE06, without phonons or spin–orbit coupling, but for the values that name the coupling", "program": "dft"}, "structure": {"cell": {"a": 6.793, "b": 8.91, "c": 7.529, "beta": 115.27}, "sites": [["Na", "4e", 0.2406, 0.0813, 0.2056], ["Ge", "4e", 0.2458, 0.0634, 0.7478], ["Nb", "4e", 0.2596, 0.7389, 0.9797], ["O", "4e", 0.0459, 0.1805, 0.5816], ["O", "4e", 0.1517, 0.5494, 0.3862], ["O", "4e", 0.2533, 0.6784, 0.7475], ["O", "4e", 0.3619, 0.5467, 0.125], ["O", "4e", 0.4367, 0.189, 0.9094]], "relaxed_in": "r²SCAN", "starting_structure": "a measured one from the Crystallography Open Database"}, "values": {"band_gap_eV": 4.88, "gap_type": "direct", "valence_top_at": "Γ", "conduction_bottom_at": "Γ", "least_direct_gap_eV": 4.88, "band_gap_with_spin_orbit_eV": 4.88}, "ground_state": {"method": "r²SCAN", "program": "dft", "energy_above_hull_meV_per_atom": 0, "band_gap_eV": 3.78, "magnetic_order": "none"}, "notes_on_the_results": {"notes": ["Spin–orbit coupling doesn't change the gap in r²SCAN on this structure, and so is taken not to change HSE06's."], "on_the_method": {"known_error": "In our tests on 35 oxides of early transition metals to which it gave over 4 eV, HSE06's gap was always wider than the measured one, mostly an edge of absorption, by 1.0 eV on average."}}, "run_times": {"this_property": ["HSE06 single point with band energies (32 atoms, 20 k-points, bands at 6 k-points): 39 s on 16 vCPUs (AMD EPYC).", "r²SCAN+SOC single point with band energies (32 atoms, 24 k-points, with a search for the band edges over many further k-points): 33 s on 16 vCPUs (AMD EPYC).", "Together these used 19 vCPU-minutes.", "Of these, the runs added for a study of the band edges with spin–orbit coupling (methods run: r²SCAN+SOC) used 8.8 vCPU-minutes.", "A calculation may also rest on runs that weren't added for it."]}}